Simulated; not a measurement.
{"formula": "HfVSi", "space_group": "I4/mmm", "property": "relaxed structure and formation energy", "method": {"name": "r²SCAN", "program": "dft", "known_error": "On magnetic metals in our tests, it missed measured formation enthalpies by 0.08 eV per atom and volumes by 2% on average. Its competing phases and elements may have used any of our builds. Put on one zero, their energies agreed within 0.13 meV per atom in nine of ten, but about one magnetic run in fifty ended in another state."}, "notes": ["A learned potential took the relaxation's first steps, and DFT finished it. No distortion of lower symmetry was looked for, except any that an order of spins or orbitals brings, so the crystal may be unstable against one.", "The values with spin–orbit coupling rest on a further run, with no atom moved and the spins started along c. All the others leave it out.", "The hull is built from a list of measured and predicted phases of these elements, in the same method. Most of those were relaxed by a learned potential and then loosely by DFT, which in a few left the potential's cell as it was.", "In our tests the cohesive energies of 22 transition metals missed by 0.4 eV per atom on average, and a compound carries its elements' errors in proportion.", "The states at the Fermi level are averaged over about 0.1 eV.", "The formation energy is relative to hcp Hf, bcc V and diamond Si."], "caution": "Some of these results are doubtful; see the notes after them.", "values": {"formation_energy_eV_per_atom": -0.766, "energy_above_hull_meV_per_atom": 18, "cohesive_energy_eV_per_atom": 6.0, "band_gap_eV": 0.0, "states_at_fermi_level_per_eV_per_atom": 0.41, "unenhanced_sommerfeld_coefficient_mJ_per_K2_per_mol_of_atoms": 0.97, "density_g_per_cm3": 8.95, "volume_Å3_per_atom": 15.92, "magnetic_order": "antiferromagnetic", "kind_of_order_is_decided_in_this_method": false, "net_moment_μB_per_formula_unit": 0.0, "formation_energy_with_spin_orbit_eV_per_atom": -0.767, "band_gap_with_spin_orbit_eV": 0.0, "states_at_fermi_level_with_spin_orbit_per_eV_per_atom": 0.41, "dimensions_of_bonding": 3, "is_polar": false, "nearest_neighbours_Å": {"V–Si": 2.57, "Hf–Si": 2.69}, "neighbours": {"Hf": "5 Si (4 at 2.69 and 1 at 2.78 Å), 4 V at 3.12 Å and 8 Hf (4 at 3.31 and 4 at 3.67 Å)", "V": "4 Si at 2.57 Å, 4 V at 2.59 Å and 4 Hf at 3.12 Å [distorted cuboctahedron]", "Si": "4 V at 2.57 Å and 5 Hf (4 at 2.69 and 1 at 2.78 Å)"}, "shortest_distances_of_other_pairs_Å": {"Si–Si": 3.62}, "lowest_mixture_of_other_formulas": [{"formula": "Hf2Si", "space_group": "I4/mcm", "share_of_atoms": 0.417, "formation_energy_eV_per_atom": -0.789, "structure_is_from": "the Materials Project"}, {"formula": "V3Si", "space_group": "Pm-3n", "share_of_atoms": 0.333, "formation_energy_eV_per_atom": -0.509, "structure_is_from": "the Materials Project"}, {"formula": "Hf2V3Si4", "space_group": "P2_1/c", "share_of_atoms": 0.25, "formation_energy_eV_per_atom": -0.801, "structure_is_from": "Alexandria"}], "energy_above_that_mixture_meV_per_atom": -67}, "structure": {"cell": {"a": 3.665, "c": 14.221}, "sites": [["Hf", "4e", 0, 0, 0.1774], ["V", "4c", 0, 0.5, 0], ["Si", "4e", 0, 0, 0.3729]], "relaxed_in": "r²SCAN", "before_relaxation": {"source": "a guess, made by putting other elements into a known structure and scaling its cell", "space_group": "I4/mmm", "cell": {"a": 3.676, "c": 14.285}, "sites": [["Hf", "4e", 0, 0, 0.177], ["V", "4c", 0, 0.5, 0], ["Si", "4e", 0, 0, 0.3713]]}}, "notes_on_the_results": {"notes": ["The crystal lies 18 meV per atom above another structure of this formula, one from the Materials Project in space group P4/nmm. That structure has a formation energy of −0.784 eV per atom and 15.8 Å³ per atom, and is listed with 6 atoms in its primitive cell. On its own mesh of k-points, that structure's gap is zero in r²SCAN. The Materials Project or the COD lists a sample in that space group.", "The magnetic order is undecided, since the lowest states are too close to rank with confidence. Only some starts reach its moments, and DFT often gives such a metal moments that the real one lacks, so this one's may not be real."]}, "run_times": {"relaxation_and_ground_state": ["The learned potential PET-OMat, first guess at the structure, which DFT may not use (6 atoms): 9 s on 4 vCPUs (AMD EPYC).", "r²SCAN single point, 15 runs: from 6 s (6 atoms, 100 k-points, spin-polarised) to 31 s (12 atoms, 200 k-points, spin-polarised, light settings) on 4 vCPUs (AMD EPYC), summing to 3.3 min.", "r²SCAN single point, 3 runs (spin-polarised): from 14 s (24 atoms, 98 k-points, light settings) to 21 s (12 atoms, 512 k-points) on 16 vCPUs, summing to 53 s.", "r²SCAN relaxation, 8 runs: from 7 s (6 atoms, 1,024 k-points, 4 steps) to 36 s (12 atoms, 512 k-points, spin-polarised, 5 steps) on 16 vCPUs, summing to 1.8 min.", "r²SCAN single point with band energies (12 atoms, 512 k-points, bands at 141 k-points, spin-polarised): 32 s on 16 vCPUs (AMD EPYC).", "r²SCAN single point with density of states (12 atoms, 98 k-points, 784-point k-mesh for the density of states, spin-polarised): 18 s on 16 vCPUs (AMD EPYC).", "r²SCAN+SOC single point with density of states (12 atoms, 98 k-points, 784-point k-mesh for the density of states): 44 s on 16 vCPUs (AMD EPYC).", "Together these used 81 vCPU-minutes."]}}